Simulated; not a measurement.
{"formula": "NbNiSn", "space_group": "P6_3/mmc", "property": "orbital make-up of the electronic states", "method": {"name": "r²SCAN, with Löwdin's projections of the states", "program": "our DFT code", "known_error": "In our tests on 61 crystals, our DFT code and VASP agreed within 0.05 eV on a centre and 1 point on a share nine times in ten, but another choice of orbitals often changes a share by 10 to 60% of itself, and typically moves a centre by 0.1 eV, or by 0.3 for an early metal's d and 0.7 for a metal's p."}, "notes": ["Our DFT code projects the states on free atoms' orbitals, made orthogonal by Löwdin's method, and our own script averages over energy, so counts and shares are approximate.", "A shell's centre is the mean energy of the middle 80% of its filled states, over all its element's atoms, and its marks are the means around their 10% and 90% points. Its count includes its share of the bonds, so a formally empty shell has one too.", "Energies are from the Fermi level, and states are counted down to −12 eV, or −17 for Nb 4d, Sn 5s and Sn 5p. A shell may have gaps between its marks, so its centre is a mean and needn't be a level. Weight in a distant band can pull a mark far out, and the centre too.", "Densities of states are of both spins, and are converged to about 5%, except beside narrow peaks and in dips. Those at the Fermi level are averaged over about 0.1 eV, so beside a steep edge they take in its tail.", "The rest of the states lies in shells that aren't named, such as most elements' outer s, or in no orbital, as between the atoms. Most metals' empty p shells aren't projected on, so their neighbours' counts and shares take in part of that weight.", "These states are calculated without spin–orbit coupling, which would split Sn 5p."], "structure": {"cell": {"a": 4.402, "c": 5.825}, "sites": [["Nb", "2a", 0, 0, 0], ["Ni", "2c", "1/3", "2/3", 0.25], ["Sn", "2d", "1/3", "2/3", 0.75]], "relaxed_in": "r²SCAN", "starting_structure": "a calculated one from the Alexandria database"}, "values": {"filled_shells": {"Nb 4d": {"electrons_per_atom": 4.4, "centre_eV": -2.56, "lower_mark_eV": -6.0, "upper_mark_eV": -0.5}, "Ni 3d": {"electrons_per_atom": 8.9, "centre_eV": -2.16, "lower_mark_eV": -3.5, "upper_mark_eV": -0.9}, "Sn 5s": {"electrons_per_atom": 1.3, "centre_eV": -8.75, "lower_mark_eV": -10.1, "upper_mark_eV": -5.3}, "Sn 5p": {"electrons_per_atom": 3.0, "centre_eV": -3.87, "lower_mark_eV": -6.2, "upper_mark_eV": -1.4}}, "states_at_the_fermi_level_per_eV_per_atom": 0.68, "mean_states_per_eV_per_atom_in_ranges_from_the_fermi_level": {"−1.5 to 0 eV": 0.81, "−0.3 to 0 eV": 0.44, "0 to 0.3 eV": 1.02, "0 to 1.5 eV": 0.75}, "shares_at_the_fermi_level_percent": {"Nb 4d": 62, "Ni 3d": 27, "Sn 5p": 6, "Sn 5s": 1, "the rest": 5}, "states_at_the_fermi_level_per_eV_per_atom_of_its_element": {"Nb 4d": 1.27, "Ni 3d": 0.55, "Sn 5s": 0.012, "Sn 5p": 0.12}}, "ground_state": {"method": "r²SCAN", "program": "our DFT code", "energy_above_hull_meV_per_atom": 122, "magnetic_order": "none"}, "notes_on_the_results": {"notes": ["Within 1.5 eV of the Fermi level the density of states, per eV and atom and averaged over about 0.1 eV, is highest (1.15) at −1.20 eV. Within 1.5 eV of the Fermi level it is lowest (0.44) at −0.20 eV.", "The remaining notes are on the crystal's structure and ground state.", "Another structure of this formula, one built by analogy with a form of NbCoSn, in space group F-43m, lies 25 meV per atom below the crystal."]}, "run_times": {"this_property": ["Our DFT code, r²SCAN single point with density of states (6 atoms, 486 k-points, 3,179-point k-mesh for the density of states): 63 s on 4 vCPUs (Intel Xeon)."]}}